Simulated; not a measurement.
{"formula": "NiFe(PO4)2", "space_group": "R3", "property": "refractive index and optical absorption", "method": {"name": "r²SCAN+U by independent particles, moved to HSE06's gap, without excitons, local fields, phonons or spin–orbit coupling", "program": "dft", "known_error": "We have no test on magnets, and in our tests on 54 other crystals with direct gaps over 1.2 eV, it missed the refractive index measured below the gap by 3% on average."}, "notes": ["The onsets share the error of HSE06's gap. In our tests on 44 magnetic insulators of 3d metals, HSE06 missed the measured gap, mostly an edge of absorption, by 0.7 eV on average, and was usually too wide.", "The remaining notes are on the crystal's structure and ground state.", "In our tests on oxides, the gap in r²SCAN with a U missed measured ones by 0.5 eV on average, and was about as often too wide as too narrow.", "r²SCAN+U can choose the wrong magnetic order, or give one to a crystal that really has none."], "caution": "Some of these results are doubtful; see the notes after them.", "values": {"refractive_index_at_long_wavelengths": 2.11, "electronic_permittivity": 4.44, "refractive_index_at_589_nm": 1.87, "refractive_index_at_589_nm_by_polarisation": {"across c": 1.69, "along c": 2.2}, "birefringence_at_long_wavelengths": 0.334, "birefringence_at_589_nm": 0.51, "abbe_number": null, "onset_of_direct_absorption_at_1_per_μm_eV": 1.66, "onset_above_band_gap_eV": 0.02, "onset_of_direct_absorption_at_10_per_μm_eV": 1.79, "direct_absorption_at_589_nm_per_μm": 15, "efficiency_of_an_ideal_solar_cell_0.5_μm_thick_by_direct_absorption_percent": 29.1}, "structure": {"cell": {"a": 8.494, "c": 20.217}, "sites": [["Ni", "3a", 0, 0, 0], ["Ni", "3a", 0, 0, 0.2208], ["Ni", "3a", 0, 0, 0.5041], ["Fe", "3a", 0, 0, 0.3619], ["Fe", "3a", 0, 0, 0.7177], ["Fe", "3a", 0, 0, 0.8629], ["P", "9b", 0.0046, 0.7021, 0.1085], ["P", "9b", 0.0395, 0.3661, 0.2792], ["O", "9b", 0.0078, 0.2026, 0.6746], ["O", "9b", 0.0197, 0.8369, 0.4316], ["O", "9b", 0.0339, 0.8418, 0.7934], ["O", "9b", 0.0582, 0.8431, 0.1647], ["O", "9b", 0.1385, 0.6753, 0.7149], ["O", "9b", 0.1682, 0.4847, 0.9584], ["O", "9b", 0.1732, 0.4684, 0.5941], ["O", "9b", 0.1769, 0.444, 0.2221]], "relaxed_in": "r²SCAN+U (U = 2.4 eV on Ni and 2.5 eV on Fe)", "starting_structure": "a calculated one from the Alexandria database"}, "ground_state": {"method": "r²SCAN+U", "program": "dft", "energy_above_hull_meV_per_atom": 119, "magnetic_order": "antiferromagnetic"}, "notes_on_the_results": {"notes": ["Every transition is moved up by 0.86 eV, which makes the least direct gap 1.66 eV, as in HSE06. The band gap in HSE06 is 1.64 eV, and without phonons nothing is absorbed between the two.", "The transition across r²SCAN+U's least direct gap is weak: its Kane energy 2|p|²/m is 0.04 eV, as a mean over polarisations (0.06 across c and 0.00 along c). That is summed over the 2 transitions within about 0.03 eV of the lowest. No transition at that point up to 3.0 eV higher has a mean Kane energy of 1 eV.", "The polarisations' onsets lie close together: their spread, from where one reaches 1 per μm to where all do, is 0.04 eV.", "Up to 9 eV, the mean ε₂, smoothed by 0.1 eV, has peaks of 4.3 at 1.9 eV, 2.2 at 3.7 eV and 1.4 at 6.0 eV.", "Light of 589 nm lies above the direct gap, so the index there is the real part of a complex one, which we haven't tested and which can change fast with the wavelength. The mean index doesn't rise from 656 nm to 486, where it is 2.70 and 1.96, so it has no Abbe number.", "Sunlight (AM1.5G) offers 24.4 mA/cm² above the band gap of 1.64 eV, of which a film 500 nm thick on a mirror, with no reflection at its front, absorbs 23.6. With only the radiative loss of a perfect absorber with that gap, a film's efficiency would be 29.1%. That is as uncertain as the absorption near the edge.", "The shift exceeds the gap that it corrects, so the strength of the absorption near the edge is uncertain. Where that absorption is strong, the index is uncertain too, even at long wavelengths. In a magnet one shift for all transitions is crude, and those within an ion's own shell, which colour many such crystals, are missing."]}, "run_times": {"this_property": ["HSE06 single point with band energies (72 atoms, 4 k-points, bands at 4 k-points, spin-polarised): 4.3 min on 32 vCPUs (Intel Xeon).", "r²SCAN+U single point with independent-particle optics (72 atoms, 49 k-points, 527 bands, k·p interpolation between the k-points, spin-polarised): 4.8 min on 16 vCPUs (Intel Xeon).", "r²SCAN+U single point with independent-particle optics (72 atoms, 49 k-points, 1 k-point for the optics, 148 empty bands, spin-polarised): 6.1 min on 16 vCPUs (Intel Xeon).", "Together these used 5.2 vCPU-hours."]}}